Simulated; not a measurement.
{"formula": "Ta6Nb5Rh", "space_group": "Immm", "property": "orbital make-up of the electronic states", "method": {"name": "r²SCAN, with Löwdin's projections of the states", "program": "our DFT code", "known_error": "In our tests on 61 crystals, our DFT code and VASP agreed within 0.05 eV on a centre and 1 point on a share nine times in ten, but another choice of orbitals often changes a share by 10 to 60% of itself, and typically moves a centre by 0.1 eV, or by 0.3 for an early metal's d and 0.7 for a metal's p."}, "notes": ["Our DFT code projects the states on free atoms' orbitals, made orthogonal by Löwdin's method, and our own script averages over energy, so counts and shares are approximate.", "A shell's centre is the mean energy of the middle 80% of its filled states, over all its element's atoms, and its marks are the means around their 10% and 90% points. Its count includes its share of the bonds, so a formally empty shell has one too.", "Energies are from the Fermi level, and states are counted down to −12 eV, or −17 for Ta 5d and Nb 4d. A shell may have gaps between its marks, so its centre is a mean and needn't be a level. Weight in a distant band can pull a mark far out, and the centre too.", "Densities of states are of both spins, and are converged to about 5%, except beside narrow peaks and in dips. Those at the Fermi level are averaged over about 0.1 eV, so beside a steep edge they take in its tail.", "The rest of the states lies in shells that aren't named, such as most elements' outer s, or in no orbital, as between the atoms. Most metals' empty p shells aren't projected on, so their neighbours' counts and shares take in part of that weight.", "These states are calculated without spin–orbit coupling, which would split Ta 5d."], "structure": {"cell": {"a": 4.672, "b": 6.555, "c": 13.76}, "sites": [["Ta", "4g", 0, 0.2529, 0], ["Ta", "8l", 0, 0.2488, 0.3346], ["Nb", "2b", 0, 0.5, 0.5], ["Nb", "4i", 0, 0, 0.1648], ["Nb", "4j", 0.5, 0, 0.3333], ["Rh", "2c", 0.5, 0.5, 0]], "relaxed_in": "r²SCAN", "starting_structure": "a calculated one from the Alexandria database"}, "values": {"filled_shells": {"Ta 5d": {"electrons_per_atom": 3.9, "centre_eV": -1.86, "lower_mark_eV": -3.9, "upper_mark_eV": -0.4}, "Nb 4d": {"electrons_per_atom": 4.4, "centre_eV": -1.78, "lower_mark_eV": -3.8, "upper_mark_eV": -0.4}, "Rh 4d": {"electrons_per_atom": 8.1, "centre_eV": -3.24, "lower_mark_eV": -4.3, "upper_mark_eV": -1.4}}, "states_at_the_fermi_level_per_eV_per_atom": 0.93, "mean_states_per_eV_per_atom_in_ranges_from_the_fermi_level": {"−1.5 to 0 eV": 1.33, "−0.3 to 0 eV": 1.09, "0 to 0.3 eV": 0.84, "0 to 1.5 eV": 0.66}, "shares_at_the_fermi_level_percent": {"Nb 4d": 42, "Ta 5d": 41, "Rh 4d": 2, "the rest": 15}, "states_at_the_fermi_level_per_eV_per_atom_of_its_element": {"Ta 5d": 0.75, "Nb 4d": 0.94, "Rh 4d": 0.25}}, "ground_state": {"method": "r²SCAN", "program": "our DFT code", "energy_above_hull_meV_per_atom": 19, "magnetic_order": "none"}, "notes_on_the_results": {"notes": ["Within 1.5 eV of the Fermi level the density of states, per eV and atom and averaged over about 0.1 eV, is highest (1.51) at −0.55 eV. It stays above half of that from −1.93 to +0.28 eV, which reaches beyond those 1.5 eV. Within 1.5 eV of the Fermi level it is lowest (0.45) at the upper end of that range."]}, "run_times": {"this_property": ["Our DFT code, r²SCAN single point with density of states (12 atoms, 8×8×8 k-mesh, 15×15×15 k-mesh for the density of states): 66 s on 16 vCPUs (AMD EPYC)."]}}